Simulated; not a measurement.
{"property": "binding of a point defect to a dislocation", "host": "GaN", "host_structure": "wurtzite", "dislocation": "threading screw (c-type) dislocation", "burgers_vector": "[0001], 5.18 Å long", "line": "[0001]", "form": "a bonding that the learned potential proposed", "defect": "Mn in place of Ga", "series": ["Substitutes for Ga, and its vacancy, at the threading screw (c-type) dislocation in GaN, by defect", "Mn in place of Ga at the dislocations of GaN, by dislocation"], "definition": "The defect's energy in the perfect crystal less that at its best place found at the core, each over the same cell without it, so that a positive value means attraction. The defect is defined by the atoms added and removed, and may take any shape. The main value has the Fermi level at the middle of each method's own gap, and on each side the charge that HSE06 makes stable there, among those found. The cores' own bands keep their filling.", "cell": "A periodic cell of 672 atoms, 10.4 Å long along the line, has two straight dislocations of opposite sign. Each lies 18 Å from the nearest other, and the cell was strained to cancel its mean stress, except along the line. One dislocation takes the defect.", "method": "Plane-wave PAW DFT in our DFT code, at 0 K, with no vibrations or spin–orbit coupling. Every run has a cutoff of 330 eV (the middle of its fade, and below the program's default for many elements) and Gaussian smearing of 0.01 eV. r²SCAN relaxed the structures, at its own lattice. The values in HSE06 and a dielectric-dependent r²SCAN hybrid (18.4% exact exchange, which is 1/ε∞ in r²SCAN) are single points on those. Each supercell's energy follows our DFT code's search for lower electronic states, magnetic ones included. The reference is a perfect supercell of 672 atoms with the same length along the line. Forces are under 0.02 eV/Å, at the k-point (¼, ¼, ¼). Charged cells have Kumagai and Oba's correction, with r²SCAN's static permittivity (a mean of 9.9), and the two cells are aligned by the potential at the atoms farthest from the cores. A charge counts only where our own test finds its carriers bound to the defect, and not spread through the cell or along a core. A carrier that only a hybrid's own relaxation would trap is missed.", "search": "At the core the learned potential PET-OMat made 62 relaxations, from unlike sites and from random leaps. At each charge of the main search another learned potential relaxed 42 starts. DFT relaxed 31 structures: the lowest of those and some sites picked for their strain or bonding, and at other charges its own lowest and some with a bond opened. The perfect crystal was searched likewise, with 6 in DFT.", "known_errors": "This kind of calculation missed its small check against measurements. In Si, r²SCAN binds neutral O 44% and neutral B 90% more strongly than measured, and neutral Au 53% more weakly, though measurements average over sites. A weaker check of sites, mostly against images of nitride alloys, passed with 9 of 10: in eight cases in GaN, AlN and diamond (four from one experiment) r²SCAN puts the solute on the observed side of the core, as its size alone would, and in GaN it picks the dislocation that gathers more Al, but not the one that gathers more Mg. Binding energies in other hosts, and the charge levels, are unchecked. In 15 repeats, a cell with 1.8 times the atoms changed r²SCAN's binding by 0.025 eV (3%) on average, and by up to 0.08 eV (20%) for a charged dopant in GaAs. In 5, a longer line changed it by 0.016 eV (1%) on average. In 29 random cases, two searches from different seeds, one twice as wide and neither with exchanges of atoms, gave main values within 0.05 eV in 25. For a vacancy and an interstitial in SiC they differed by 0.6 and 0.7 eV (19 and 66%). In 6 cases the energy at some charge differed by over 0.1 eV, so the other charges and the levels are less sure. On 67 bindings in 14 semiconductors, r²SCAN in VASP differed by 0.024 eV (2%) on average, and at most by 0.18 eV (43%), for Cu in InP. That leaves out five in which VASP ended in another spin state, and those in which it gave no value. In 58 tests of r²SCAN, PBEsol and RPBE on small cells, these settings gave forces within 0.5% of those at 600 eV with the default cores.", "charge": {"at_the_core": 1, "in_the_perfect_crystal": 0}, "binding_energy_eV": {"r²SCAN": 1.93, "HSE06": 1.76, "dielectric-dependent r²SCAN hybrid": 1.69}, "agreement": "All find attraction. They span 0.24 eV, or 13% of their mean size.", "by_charge": {"+2": {"r²SCAN at the core": "leaves holes in a band", "r²SCAN in the perfect crystal": "4 N at 1.81–1.82 Å, 2.0 μB"}, "+1": {"r²SCAN at the core": "3 N at 1.83–1.98 Å, 3.0 μB", "r²SCAN in the perfect crystal": "4 N at 1.88–1.91 Å, 3.0 μB", "binding_eV": {"r²SCAN": 2.31, "HSE06": 2.52}}, "0": {"r²SCAN at the core": "4 N at 1.91–2.18 Å, 4.0 μB", "r²SCAN in the perfect crystal": "4 N at 1.92–2.01 Å, 4.0 μB", "binding_eV": {"r²SCAN": 1.56, "HSE06": 1.5}}, "−1": {"r²SCAN at the core": "4 N at 2.04–2.26 Å, 5.0 μB", "r²SCAN in the perfect crystal": "4 N at 2.06–2.07 Å, 5.0 μB", "binding_eV": {"r²SCAN": 1.09, "HSE06": 1.05}}, "−2": {"r²SCAN at the core": "4 N at 1.70–1.98 Å, 2.0 μB, but not stable while the clean core is neutral, so the core itself may hold these carriers", "r²SCAN in the perfect crystal": "leaves electrons in a band"}}, "charge_levels": {"about": "Transitions between the charges that count, in eV above the perfect crystal's valence edge, so with no shallow, hydrogen-like ones. HSE06 has only the charges that r²SCAN makes stable in or near its gap, at the core or in the crystal. The core's are given only within the window in which the clean core stays neutral, as judged by the clean array's bands and by opening a bond to trap two carriers, with like trials of one.", "r²SCAN": {"crystal's_gap": 2.37, "in_the_perfect_crystal": {"+2/+1": 0.42, "+1/0": 0.8, "0/−1": 1.42}, "window": [1.02, 2.25], "at_the_core": {"+1/0": 1.55, "0/−1": 1.89}, "binding_eV_with_the_Fermi_level_at_the_window's_ends": [2.09, 1.09]}, "HSE06": {"crystal's_gap": 3.21, "in_the_perfect_crystal": {"+2/+1": 0.45, "+1/0": 0.85, "0/−1": 1.62}, "window": [1.36, 3.07], "at_the_core": {"+1/0": 1.86, "0/−1": 2.07}, "binding_eV_with_the_Fermi_level_at_the_window's_ends": [2.01, 1.05]}}, "by_place": {"about": "r²SCAN's binding at each unlike place that it relaxed, with the charge 0 there and in the perfect crystal.", "columns": ["x from the core's middle (Å)", "y", "the clean site's volume (% over the crystal's)", "nearest atoms", "binding (eV)"], "rows": [[-1.3, 2.1, -1.7, "4 N at 1.91–2.18 Å", 1.56], [2.0, 0.4, -2.9, "4 N at 1.85–2.19 Å", 1.46], [1.8, 2.1, 2.4, "4 N at 1.90–2.31 Å", 1.43], [-1.6, 0.6, 7.6, "3 N + 1 Ga at 1.93–2.36 Å", 1.33], [0.5, -1.0, 9.0, "3 N at 1.89–2.31 Å", 1.21], [1.9, -3.5, -3.5, "4 N at 1.93–2.01 Å", 0.6], [-10.8, -8.9, 0.0, "4 N at 1.95–1.99 Å", 0.03, "between the dislocations"]]}, "structures_in_r²SCAN": {"about": "Of the main states. Atoms are given in Å from the guest, with z along the line, and at the core y normal to {1-100}. The crystal's nearest neighbours are 1.95 Å apart. A Löwdin charge depends on its basis, and suits only a comparison of the two places.", "clean_core": {"period_ang": 5.18, "in_5.18_ang_of_line": {"rings_of_3_4_5_or_7_atoms": {"4": 2, "7": 12}, "atoms_without_their_four_usual_neighbours": {"Ga bonded to 1 Ga and 3 N": 2, "N bonded to 3 Ga and 1 N": 2}}, "shortest_and_longest_bonds_ang": {"Ga–N": [1.88, 2.18], "Ga–Ga": [2.25, 2.25], "N–N": [1.48, 1.48]}, "least_and_greatest_bond_angle_deg": [73, 135]}, "at_the_core": {"ang_from_the_core's_middle": 1.6, "clean_site's_Voronoi_volume_percent_over_the_crystal's": 7.6, "clean_site's_neighbours": {"Ga": 1, "N": 3}, "electron's_potential_energy_at_the_clean_site_over_the_far_atoms'_eV": 0.17, "nearest_atoms": "3 N at 1.83–1.98 Å", "ang_off_its_site": 0.26, "host_atoms_that_moved_over_0.3_bonds": 0, "Lowdin_charge_e": 1.14, "moment_added_to_the_cell_muB": 3.0, "guest's_Hirshfeld_moment_muB": 2.9, "charge_correction_eV": 0.06, "atoms": ["Mn 0.00 0.00 0.00", "N -1.36 -1.20 -0.26", "N 0.30 -0.46 1.84", "N 0.06 1.51 -1.29", "Ga 1.69 -1.38 -0.90", "Ga 0.16 1.55 2.02", "Ga -1.32 -1.12 -2.27", "N 1.60 -1.06 2.18", "Ga -1.42 2.52 -0.47", "Ga -3.00 -0.23 0.16", "N 1.61 2.46 0.79", "N -1.45 2.44 1.50", "Ga 1.72 2.47 -1.17", "N 3.26 -0.34 -0.35", "N 0.28 -0.35 -3.33", "Ga -1.35 -3.02 0.85", "N 1.53 -1.01 -2.92", "Ga -1.39 -1.21 2.95", "N -3.04 1.54 -0.78"]}, "in_the_perfect_crystal": {"nearest_atoms": "4 N at 1.92–2.01 Å", "ang_off_its_site": 0.01, "host_atoms_that_moved_over_0.3_bonds": 0, "Lowdin_charge_e": 1.42, "moment_added_to_the_cell_muB": 4.0, "guest's_Hirshfeld_moment_muB": 3.55, "relaxation_volume_from_the_cell's_pressure_ang3": 1.3, "atoms": ["Mn 0.00 0.00 0.00", "N -0.01 -0.01 1.92", "N -1.63 -0.93 -0.61", "N 1.65 -0.93 -0.64", "N 0.01 1.90 -0.65", "Ga -1.59 -0.91 -2.58", "Ga 0.00 1.86 2.57", "Ga 1.61 -0.92 2.57", "Ga 1.61 -0.91 -2.59", "Ga -1.61 -0.92 2.59", "Ga -1.59 -2.76 0.01", "Ga 0.01 1.86 -2.59", "Ga 1.61 -2.75 0.00", "Ga -1.58 2.78 -0.01", "Ga -3.20 0.01 0.00", "Ga 1.61 2.78 -0.01", "Ga 3.21 0.01 -0.01", "N 0.01 0.01 -3.22"]}}, "run_times": ["r²SCAN relaxation of the host alone in the dipole's cell, with a search for lower electronic states, in our DFT code (672 atoms): 733 s on 32 vCPUs (AMD EPYC).", "a search of a defect's sites and shapes, with the learned potential PET-OMat, 2 runs (672 atoms): 128 to 202 s each on 16 vCPUs (AMD EPYC).", "r²SCAN relaxation of the defect in the dipole's cell, with a search for lower electronic states, in our DFT code, 6 runs (672 atoms): 4,069 to 11,374 s each on 32 vCPUs (Intel Xeon).", "relaxations with a learned potential, and not DFT, 10 runs (672 atoms): 5 to 17 s each on one shared H100.", "r²SCAN relaxation of the defect in the dipole's cell, with a search for lower electronic states, in our DFT code, 25 runs (672 atoms): 74 to 253 s each on one H100.", "r²SCAN relaxation of the host after the guest has left, in the dipole's cell, with a search for lower electronic states, in our DFT code (672 atoms): 56 s on one H100.", "HSE06 single point of the defect in the dipole's cell, with a search for lower electronic states, in our DFT code, 4 runs (672 atoms): 144 to 383 s each on one H100.", "HSE06 single point of the host alone in the dipole's cell, with a search for lower electronic states, in our DFT code (672 atoms): 83 s on one H200.", "r²SCAN relaxation of carriers that the clean core traps, in the dipole's cell, with a search for lower electronic states, in our DFT code, 8 runs (672 atoms): 875 to 9,835 s each on 32 vCPUs (AMD EPYC, AMD EPYC 9755, Intel Xeon).", "HSE06 single point of carriers that the clean core traps, in the dipole's cell, with a search for lower electronic states, in our DFT code (672 atoms): 83 s on one H200.", "HSE06 single point of carriers that the clean core traps, in the dipole's cell, with a search for lower electronic states, in our DFT code, which lacked memory, which ended unfinished, 2 runs: 1,740 to 2,451 s each on 60 vCPUs (AMD EPYC).", "HSE06 single point of carriers that the clean core traps, in the dipole's cell, with a search for lower electronic states, in our DFT code, 2 runs (672 atoms): 4,085 to 4,305 s each on 32 vCPUs (Intel Xeon).", "dielectric-dependent r²SCAN hybrid single point of the defect in the dipole's cell, with a search for lower electronic states, in our DFT code (672 atoms): 212 s on one H100.", "dielectric-dependent r²SCAN hybrid single point of the host alone in the dipole's cell, with a search for lower electronic states, in our DFT code (672 atoms): 111 s on one H100.", "r²SCAN relaxation of the host alone in the perfect supercell, with a search for lower electronic states, in our DFT code (672 atoms): 531 s on 32 vCPUs (AMD EPYC).", "r²SCAN relaxation of the defect in the perfect supercell, with a search for lower electronic states, in our DFT code, 2 runs (672 atoms): 6,752 to 7,991 s each on 32 vCPUs (Intel Xeon).", "r²SCAN relaxation of the defect in the perfect supercell, with a search for lower electronic states, in our DFT code, 4 runs (672 atoms): 91 to 178 s each on one H100.", "HSE06 single point of the defect in the perfect supercell, with a search for lower electronic states, in our DFT code, 4 runs (672 atoms): 112 to 298 s each on one H100.", "HSE06 single point of the host alone in the perfect supercell, with a search for lower electronic states, in our DFT code (672 atoms): 81 s on one H100.", "dielectric-dependent r²SCAN hybrid single point of the defect in the perfect supercell, with a search for lower electronic states, in our DFT code (672 atoms): 422 s on one H100.", "dielectric-dependent r²SCAN hybrid single point of the host alone in the perfect supercell, with a search for lower electronic states, in our DFT code (672 atoms): 99 s on one H200."]}